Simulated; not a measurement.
{"formula": "CrMn", "space_group": "Pm-3m", "property": "optical response and colour of a metal", "method": {"name": "r²SCAN", "program": "dft", "known_error": "In our tests on 21 metals, its reflectance near 633 nm missed the measured one by 4 percentage points in the median, but by 19 to 28 in copper, TiN and AuAl₂, and in an earlier test by 38 in VN."}, "notes": ["The spectrum is that of independent particles, without local fields or spin–orbit coupling. The free electrons' damping isn't calculated, but taken as 0.1 eV. The transitions between bands are smeared by 0.1 eV, and their lifetimes, which would smooth peaks and dips, are left out.", "A reflectance is a flat surface's at normal incidence, and the colour is that of its mirror reflection in daylight. They and ε are means over polarisations. The film is free-standing and has that mean ε, and the sunlight is AM1.5G. The sphere is far smaller than the wavelength, and a value for a range is a mean over photon energy. The dip is the lowest clear local minimum from 390 to 750 nm, and its place is only rough.", "These are the figures of the magnetic order that is given, and can change much with that order. The plasma energy and colour can be far off if the moments are false.", "The lowest plasmon is taken as the first energy at which ε₁ rises through zero with an ε₂ under 2, or under 5 if that zero is sharp. The strongest peak of energy loss can lie far higher. Over 8 eV ε₁ often grazes zero, so the plasmon can be many eV wide, and another zero could have counted. Its energy hasn't been tested against measurement.", "The remaining notes are on the crystal's structure and ground state.", "r²SCAN puts the magnetic metals Cr, Fe and Co too low in energy beside many of their compounds, so one that has been made can seem unstable, most of all where that element is among its competing phases.", "r²SCAN can give a metal moments that are too large, or that the real one lacks, and can choose the wrong order.", "r²SCAN's large moments on Cr or Mn made several metals' volumes over 5% too large in our tests."], "caution": "The crystal's structure or ground state is in some doubt; see the notes after the results.", "structure": {"cell": {"a": 3.044}, "sites": [["Cr", "1a", 0, 0, 0], ["Mn", "1b", 0.5, 0.5, 0.5]], "relaxed_in": "r²SCAN", "starting_structure": "a calculated one from the Alexandria database"}, "values": {"unscreened_plasma_energy_of_free_electrons_eV": 5.18, "lowest_plasmon_eV": 15.16, "interband_onset_eV": null, "reflectance_percent": {"450 nm": 42, "550 nm": 37, "633 nm": 37, "650 nm": 38}, "permittivity_at_633_nm": {"ε1": 5.1, "ε2": 11}, "dip_in_reflectance": {"wavelength_nm": 580, "reflectance_percent": 35}, "interband_ε2": {"0.5 eV": 18, "0.75 eV": 3.1, "1 eV": 4.9, "1.25 eV": 7.9, "1.5 eV": 13, "2 eV": 9.8, "3 eV": 16, "5 eV": 11}, "colour_CIELAB": {"L*": 67, "a*": 1, "b*": -6, "C*": 6}, "sunlight_absorbed_by_an_opaque_piece_percent": 52, "daylight_through_a_10_nm_film_percent": 38, "absorption_of_a_small_sphere_in_water_um2_per_um3": {"400 to 700 nm": 11, "700 to 1350 nm": 10}, "mean_interband_ε2_from_800_to_2500_nm": 7.7}, "ground_state": {"method": "r²SCAN", "program": "dft", "energy_above_hull_meV_per_atom": 23, "magnetic_order": "ferrimagnetic"}, "notes_on_the_results": {"notes": ["The mean ε₁ first rises through zero at 1.19 eV, but with an ε₂ of 8.5 that is too damped to count as a plasmon. The lowest zero that is sharp, or has little loss, is the plasmon at 15.16 eV.", "Up to 8 eV, the mean ε₂ of the transitions between bands has local peaks of 13 at 1.6 eV and 20 at 4.3 eV. It is already over 1 at 0.3 eV, the lowest energy that is looked at, so no onset is given. A clear window, in which it stays under 1 just above the plasmon, is looked for only where the plasmon lies under 5 eV.", "Between 0.5 and 5 eV, a small sphere of it in water absorbs with its most prominent peak at 1.11 eV, where its cross-section for each volume is 15 μm² per μm³ and ε is −3.5 + 7.8i for the polarisation that absorbs most. By 5 eV that cross-section has risen further, to 43. The sphere's plasmon needs ε₁ near −3.5 and a small ε₂.", "The remaining notes are on the crystal's structure and ground state.", "The crystal's relaxation moved far from the starting structure.", "The crystal's relaxation began in space group P2_1/m with 4 atoms in the primitive cell, and ended within 0.03 Å of the higher symmetry of space group Pm-3m."]}, "run_times": {"this_property": ["r²SCAN single point with independent-particle optics (2 atoms, 7,260 k-points, 1,815-point k-mesh for the optics, 36 bands, k·p interpolation between the k-points, spin-polarised): 69 s on 4 vCPUs (Intel Xeon)."]}}